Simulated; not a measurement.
{"formula": "Sr2ScGaO5", "space_group": "Ima2", "property": "pair of antisites", "of": {"defect": "Ga and Sc on each other's sites", "charge": 0}, "method": {"name": "r²SCAN supercell, relaxed in a fixed cell", "program": "dft", "known_error": "It wasn't checked against measurement; in our tests larger cells changed it by up to 0.52 eV, and may change it by more where the two atoms aren't neighbours or leave their sites."}, "notes": ["Two nearby atoms of unlike elements, from among Ga, Sc and Sr, were exchanged in a supercell of 90 atoms that repeats every 11.8 Å, and all atoms were relaxed in the fixed cell.", "Only the neutral defect was calculated, though in a crystal with a gap a charged one may cost less.", "The remaining notes are on the crystal's structure and ground state.", "The gap in r²SCAN is typically 20 to 30% too narrow, by our tests."], "values": {"energy_to_exchange_two_nearby_atoms_eV": 1.01}, "structure": {"cell": {"a": 15.112, "b": 5.925, "c": 5.697}, "sites": [["Sr", "8c", 0.1116, 0.0205, 0], ["Sc", "4a", 0, 0, 0.4937], ["Ga", "4b", 0.25, 0.5722, 0.0238], ["O", "4b", 0.25, 0.6592, 0.3447], ["O", "8c", 0.012, 0.7465, 0.2459], ["O", "8c", 0.1441, 0.0663, 0.4721]], "relaxed_in": "r²SCAN", "starting_structure": "a calculated one from the Materials Project"}, "ground_state": {"method": "r²SCAN", "program": "dft", "energy_above_hull_meV_per_atom": 0, "magnetic_order": "none"}, "notes_on_the_results": {"notes": ["The cheapest pair is Ga–Sc (3.81 Å), whose exchange takes 1.01 eV.", "The mean distance to the atoms that were nearest to each site goes from 1.86 to 1.96 Å with Sc on Ga's site (4 O) and from 2.11 to 2.05 Å with Ga on Sc's site (6 O, which end at 1.97 to 2.30 Å).", "The crystal's gap in r²SCAN is 3.44 eV, and the swap leaves no level deep in it, and no free electrons or holes.", "A learned potential (PET-OMat) gave DFT its first guess, and found no other low minimum by pushing the atoms around this pair, leaving aside any in which it goes back. Further pairs were relaxed only with that potential, which puts Sc–Sr (3.52 Å), Ga–Sr (3.88 Å), Ga–Sr (3.47 Å) and 5 more higher, though it can misrank them."]}, "run_times": {"this_property": ["The learned potential PET-OMat, relaxations of a supercell with an antisite pair (90 atoms, 9 defect positions): 50 s on 16 vCPUs (AMD EPYC).", "r²SCAN relaxation in a fixed cell, 2 runs (90 atoms, 4 k-points, 5 steps): 25 to 30 s each on 16 vCPUs (AMD EPYC).", "r²SCAN single point, 3 runs (90 atoms): from 27 s (4 k-points, spin-polarised) to 51 s (16 k-points) on 16 vCPUs (AMD EPYC), summing to 1.8 min.", "r²SCAN single point, 2 runs (18 atoms): 10 s (20 k-points) and 20 s (80 k-points) on 4 vCPUs (AMD EPYC).", "Together these used 59 vCPU-minutes.", "Its runs, timed or not, include those on the perfect crystal."]}}